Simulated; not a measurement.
{"formula": "Fr2AgCmCl6", "space_group": "Fm-3m", "property": "electric field gradients and quadrupole couplings", "method": {"name": "r²SCAN+rVV10", "program": "dft", "known_error": "In our tests on 74 crystals, none a known magnet or with a U, 83 quadrupole couplings lay typically 10% from the measured ones, but small ones can be far off, and in four salts with nearly degenerate d orbitals Fe's Mössbauer splittings were mostly 1.6 to 3 times too large."}, "notes": ["The gradients are for atoms at rest. Vzz is the tensor's principal value of largest size. A coupling is the size of eQVzz/h, for the isotope's tabulated quadrupole moment Q (Stone, IAEA, INDC(NDS)-0833, 2021).", "Spin–orbit coupling is left out, which can move the gradients at and beside Cm. In our tests it moved some heavy elements' by next to nothing, and Bi's in Bi₂Se₃ by over half.", "The gradients are those of the magnetic state, whose order, uneven filling of the orbitals or slight distortion can give a site a gradient or an asymmetry that the structure's symmetry forbids. Where it makes a site's atoms differ, the largest is given. An NQR line leaves out the hyperfine field of that order, which would split it.", "The remaining notes are on the crystal's structure and ground state.", "Nearly all the compounds of Cm and Fr from which the hull is built are copies of like elements' compounds, so a missing competing phase is likelier than usual.", "The gap of a halide in r²SCAN+rVV10 is typically 25 to 35% too narrow, by our tests.", "With spin–orbit coupling a gap in r²SCAN+rVV10 is usually too narrow, so it needn't be nearer the real one than the gap without.", "r²SCAN+rVV10 can choose the wrong magnetic order, or give one to a crystal that really has none."], "caution": "The crystal's structure or ground state is in some doubt; see the notes after the results.", "structure": {"cell": {"a": 10.779}, "sites": [["Fr", "8c", 0.25, 0.25, 0.25], ["Ag", "4a", 0, 0, 0], ["Cm", "4b", 0.5, 0.5, 0.5], ["Cl", "24e", 0.2509, 0, 0]], "relaxed_in": "r²SCAN+rVV10", "starting_structure": "a guess, made by putting other elements into another crystal's structure, with its cell estimated from like compounds, by learned potentials and a fit to DFT's volumes"}, "values": {"sites": {"Fr": {"Vzz_1e21_V_per_m2": 0.0}, "Ag": {"Vzz_1e21_V_per_m2": 0.0}, "Cm": {"Vzz_1e21_V_per_m2": 0.0}, "Cl": {"Vzz_1e21_V_per_m2": 5.37, "asymmetry": 0.0, "Vzz_axis": "along ⟨100⟩ (along its bonds to Ag and Cm)", "isotope": "35Cl", "quadrupole_coupling_size_MHz": 10.6, "highest_NQR_line_MHz": 5.31}}}, "ground_state": {"method": "r²SCAN+rVV10", "program": "dft", "energy_above_hull_meV_per_atom": 0, "magnetic_order": "ferromagnetic", "kind_of_order_is_decided_in_this_method": false}, "notes_on_the_results": {"notes": ["Among the atoms of Cl, Vzz lies along 3 different directions.", "By Löwdin's projections, Cl's p orbital along the axis of Vzz holds 1.78 electrons, and the two across it 1.89 each on average. These counts move charge from anions to cations, so they compare only between sites with like neighbours, and to about 0.03 electron. In our tests an imbalance of under 0.2 electron followed the gradient poorly.", "The remaining notes are on the crystal's structure and ground state.", "The magnetic order is undecided, since the lowest states are too close to rank with confidence. The spins lie 7.6 Å or more apart and hardly couple, so they would be paramagnetic at all but the lowest temperatures."]}, "run_times": {"this_property": ["r²SCAN+rVV10 single point with electric field gradients (10 atoms, 128 k-points, spin-polarised): 76 s on 4 vCPUs (Intel Xeon).", "r²SCAN+rVV10 single point (10 atoms, 128 k-points, spin-polarised): 1.8 min on 4 vCPUs (Intel Xeon).", "Together these used 12 vCPU-minutes."]}}